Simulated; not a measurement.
{"formula": "CaSn", "space_group": "Cmcm", "property": "orbital make-up of the electronic states", "method": {"name": "r²SCAN, with Löwdin's projections of the states", "program": "our DFT code", "known_error": "In our tests on 61 crystals, our DFT code and VASP agreed within 0.05 eV on a centre and 1 point on a share nine times in ten, but another choice of orbitals often changes a share by 10 to 60% of itself, and typically moves a centre by 0.1 eV, or by 0.3 for an early metal's d and 0.7 for a metal's p."}, "notes": ["Our DFT code projects the states on free atoms' orbitals, made orthogonal by Löwdin's method, and our own script averages over energy, so counts and shares are approximate.", "A shell's centre is the mean energy of the middle 80% of its filled states, over all its element's atoms, and its marks are the means around their 10% and 90% points. Its count includes its share of the bonds, so a formally empty shell has one too.", "Energies are from the Fermi level, and states are counted down to −17 eV. A shell may have gaps between its marks, so its centre is a mean and needn't be a level. Weight in a distant band can pull a mark far out, and the centre too.", "Densities of states are of both spins, and are converged to about 5%, except beside narrow peaks and in dips. Those at the Fermi level are averaged over about 0.1 eV, so beside a steep edge they take in its tail.", "The rest of the states lies in shells that aren't named, such as most elements' outer s, or in no orbital, as between the atoms. Most metals' empty p shells aren't projected on, so their neighbours' counts and shares take in part of that weight.", "The empty d shell of Ca is projected on for the shares, and not for the counts.", "The d shell of Ca is wide enough to take in part of the neighbours' states, so its weight at the Fermi level can be too high.", "These states are calculated without spin–orbit coupling, which would split Sn 5p.", "The remaining notes are on the crystal's structure and ground state.", "A crystal with this formula and space group has been made, but this one began from another, predicted structure, and needn't have the same arrangement of atoms."], "caution": "The crystal's structure or ground state is in some doubt; see the notes after the results.", "values": {"filled_shells": {"Sn 5s": {"electrons_per_atom": 1.6, "centre_eV": -7.47, "lower_mark_eV": -9.4, "upper_mark_eV": -4.0}, "Sn 5p": {"electrons_per_atom": 3.6, "centre_eV": -2.26, "lower_mark_eV": -5.2, "upper_mark_eV": -0.9}}, "states_at_the_fermi_level_per_eV_per_atom": 0.39, "mean_states_per_eV_per_atom_in_ranges_from_the_fermi_level": {"−1.5 to 0 eV": 0.39, "−0.3 to 0 eV": 0.29, "0 to 0.3 eV": 0.42, "0 to 1.5 eV": 0.5}, "shares_at_the_fermi_level_percent": {"Ca 3d": 47, "Sn 5p": 39, "Sn 5s": 4, "the rest": 10}, "states_at_the_fermi_level_per_eV_per_atom_of_its_element": {"Ca 3d": 0.37, "Sn 5s": 0.03, "Sn 5p": 0.31}}, "structure": {"cell": {"a": 4.823, "b": 14.325, "c": 7.018}, "sites": [["Ca", "4c", 0, 0.0403, 0.25], ["Ca", "4c", 0, 0.7777, 0.25], ["Sn", "8f", 0, 0.3978, 0.0425]], "relaxed_in": "r²SCAN", "starting_structure": "a calculated one from the Alexandria database"}, "ground_state": {"method": "r²SCAN", "program": "our DFT code", "energy_above_hull_meV_per_atom": 10, "magnetic_order": "none"}, "notes_on_the_results": {"notes": ["Within 1.5 eV of the Fermi level the density of states, per eV and atom and averaged over about 0.1 eV, is highest (0.92) at the lower end of that range. Within 1.5 eV of the Fermi level it is lowest (0.22) at −0.55 eV.", "The remaining notes are on the crystal's structure and ground state.", "The crystal lies 10 meV per atom above another structure of this formula, one from the Materials Project in space group Cmcm too but with its atoms arranged differently."]}, "run_times": {"this_property": ["Our DFT code, r²SCAN single point with density of states, 2 runs (8 atoms, 320 k-points, 2,250-point k-mesh for the density of states): 32 to 33 s each on 16 vCPUs (AMD EPYC).", "Of these, the runs added for the analysis of the shells (methods run: r²SCAN) used 8.5 vCPU-minutes.", "Of these, the runs added for the analysis of the Fermi level (methods run: r²SCAN) used 8.8 vCPU-minutes.", "A calculation may also rest on runs that weren't added for it."]}}